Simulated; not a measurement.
{"formula": "Sr2SiO4", "space_group": "P2_1/c", "property": "point defect", "of": {"defect": "P on Si's site"}, "method": {"name": "DD-RSH-CAM supercell at one k-point, with the atoms relaxed from where r²SCAN left them after a search in PBEsol, and corrected for its size, with r²SCAN's changes of energy in a larger supercell of 252 atoms", "program": "VASP 6.6.1, with our DFT code for the band gap and the permittivities, and pydefect 0.10.1 for the correction", "known_error": "Seventeen donors' levels were 0.19 eV from measured ones on average, but the six deeper than 0.1 eV were 0.4 off and the worst 1.7; those tests had no larger supercell and no relaxation in the hybrid."}, "notes": ["Charges from +1 to −1 were calculated, in a supercell of 112 atoms whose images lie 12.1 Å apart. There, at one mean-value k-point, away from Γ, VASP relaxed 16 defect structures with PBEsol, and then, with r²SCAN, the best at each charge that the defect held. A relaxation stops, often at its first step in the second functional, once it is predicted to gain under 4 meV more in the first or 8 meV in the second, and that gain is counted. One that runs out of steps may have up to 50 meV left. The size correction (after Kumagai and Oba) uses a static permittivity of 9.8 to 14.8 by axis.", "Only the nearest neighbours are listed, so longer bonds may be left out.", "In our tests on nine oxides of Zn, Cd or main-group metals, DD-RSH-CAM's gap was always wider than the measured one, by 0.7 eV on average. So this gap may be too wide, and levels may lie nearer one edge or both than is given.", "The remaining notes are on the crystal's structure and ground state.", "The gap in r²SCAN is typically 20 to 30% too narrow, by our tests."], "caution": "Some of these results are doubtful; see the notes after them.", "structure": {"cell": {"a": 5.672, "b": 7.089, "c": 11.007, "beta": 117.84}, "sites": [["Sr", "4e", 0.0296, 0.0004, 0.3026], ["Sr", "4e", 0.3135, 0.1579, 0.0767], ["Si", "4e", 0.3394, 0.7212, 0.0812], ["O", "4e", 0.155, 0.6773, 0.6411], ["O", "4e", 0.2428, 0.6817, 0.4291], ["O", "4e", 0.2908, 0.0042, 0.5699], ["O", "4e", 0.3459, 0.2307, 0.8222]], "relaxed_in": "r²SCAN", "starting_structure": "a calculated one from the Materials Project"}, "values": {"host_band_gap_eV": 8.29, "stable_charges": null, "transition_levels": [{"charges": "+1/-1", "above_valence_band_eV": null, "below_conduction_band_eV": null}]}, "ground_state": {"method": "r²SCAN", "program": "our DFT code", "energy_above_hull_meV_per_atom": 0, "magnetic_order": "none"}, "notes_on_the_results": {"notes": ["VASP then relaxed the perfect cell and three of the defect's structures in DD-RSH-CAM, on the same lattice. The perfect cell's atoms moved by up to 0.06 Å, which gained 0.47 eV, and the defect's structures were given the same moves beforehand. The valence-band top is the perfect cell's highest level, moved by r²SCAN's step from its k-point to the true top. The gap of 8.29 eV is DD-RSH-CAM's by our DFT code on r²SCAN's structure, less the 0.02 eV by which relaxing narrowed it at the cell's k-point. DD-RSH-CAM's share of exact exchange falls from 100% at short range to 33% at long range, which is the inverse of the crystal's electronic permittivity, and is half way between at 0.3 Å.", "With r²SCAN, VASP also relaxed the states that are stable or nearly so in a larger supercell, of 252 atoms whose images lie 15.3 Å apart, and corrected them likewise. That changed their energies by −0.01 eV at +1 and +0.02 eV at −1. DD-RSH-CAM wasn't run in that cell, and its energies at those charges are given the same changes.", "As the Fermi level rises through the gap, the defect's charge seems to go from +1 to −1. (+1/−1) isn't settled: at a charge of 0, the search for a trapped electron found only one that has at most a quarter of its orbital on any one atom, and whose depth this method can't give. Such a carrier can still be a small polaron that one atom shares with its neighbours. By r²SCAN or r²SCAN+rVV10, with the self-interaction taken out, most that we examined had over two thirds of their orbital on seven atoms. Whatever that state's energy, the charges +1 and −1 cross 6.67 eV above the valence-band top and 1.61 eV below the conduction-band bottom, so the donor level is at least that deep. The charge of −1 may not be stable at all, since the state at a charge of 0 may lie lower.", "Counting from the valence-band top, the study from r²SCAN's energies, in HSE06's gap of 6.3 eV, has (+1/−1) unsettled at 5.14 eV.", "At a charge of +1, it has 4 O at 1.50 to 1.53 Å, where Si had 4 O at 1.60 to 1.63 Å. At a charge of −1, it has 3 O at 1.55 to 1.59 Å, where Si had 4 O at 1.60 to 1.63 Å (of which 1 O is now 3.03 Å away), and lies 0.9 Å off the site.", "The defect's own relaxation in DD-RSH-CAM gained 0.04 eV at +1 and 0.10 eV at −1.", "These further numbers aren't settled. A state at a charge of 0 isn't counted, since a carrier is held only weakly or loosely, and a distortion that wasn't calculated might trap it. If it is counted, then by DD-RSH-CAM's own states, at +1, 0 and −1, the metastable (+1/0) lies 0.43 eV below the conduction-band bottom, and the uncounted state at a charge of 0 misses being stable by 1.18 eV."]}, "run_times": {"this_property": ["Our DFT code, r²SCAN DFPT permittivity and Born charges with their ground state (28 atoms, 24 k-points, further k-points of its own for the field's response): 14 s on 16 vCPUs (AMD EPYC).", "Our DFT code, RPA@r²SCAN dielectric matrix at one q-point with its ground state (28 atoms, 2 k-points, 1,633 empty bands, 150 eV screening cutoff): 58 s on 16 vCPUs (AMD EPYC).", "Our DFT code, DD-RSH-CAM single point (28 atoms, 18 k-points): 85 s on 16 vCPUs (AMD EPYC).", "Our DFT code, DD-RSH-CAM's screened stand-in single point with band energies (28 atoms, 18 k-points, bands at 6 k-points): 3.3 min on 16 vCPUs (AMD EPYC).", "Our DFT code, r²SCAN single point (28 atoms, 24 k-points): 17 s on 4 vCPUs (AMD EPYC).", "Our DFT code, HSE06 single point with band energies (28 atoms, 18 k-points, bands at 6 k-points): 2.5 min on 16 vCPUs (AMD EPYC).", "Our DFT code, r²SCAN single point with band energies (28 atoms, 48 k-points, bands at 4 k-points): 12 s on 16 vCPUs (AMD EPYC).", "Our DFT code, r²SCAN DFPT Γ-point phonons, permittivity and Born charges with their ground state (28 atoms, 24 k-points, further k-points of its own for the field's response): 69 s on 16 vCPUs (AMD EPYC).", "pydefect, finite-size charge corrections, 27 runs: 2 to 4 s each on 4 vCPUs, summing to 63 s.", "Its runs, timed or not, include those on the perfect crystal, and the semilocal search for the defect's structures."]}}